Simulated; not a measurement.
{"formula": "Ti2I2BrCl", "space_group": "Pmn2_1", "property": "magnetic ground state among collinear orders", "method": {"name": "r²SCAN+U+rVV10 (U = 1.4 eV on Ti)", "program": "dft", "known_error": "On oxides and halides with a U in our tests, it told rightly whether a magnet has a net moment or is an antiferromagnet in 158 of 184, missed measured ordered moments by 0.3 μB on average, and gave an order to 10 of 11 that really have none. Its competing phases and elements may have used any of our builds. Put on one zero, their energies agreed within 0.13 meV per atom in nine of ten, but about one magnetic run in fifty ended in another state."}, "notes": ["The moments are spins alone, and a site's is that within a sphere whose radius is about 0.4 of its atom's shortest bond.", "A label such as Ti1 counts that element's sites, in the structure's order.", "The values with spin–orbit coupling rest on a further run, with no atom moved and the spins started along c. All the others leave it out.", "In our tests on five chlorides and bromides, the gap in r²SCAN with a U was up to 1.5 eV too narrow."], "caution": "Some of these results are doubtful; see the notes after them.", "values": {"magnetic_order": "antiferromagnetic", "kind_of_order_is_decided_in_this_method": null, "net_moment_μB_per_formula_unit": 0.0, "site_moments_μB": {"Ti1": [1.56, -1.56], "Ti2": [1.57, -1.57]}, "with_spin_orbit": {"sizes_of_spin_moments_μB": {"Ti": 1.56}}, "without_it_on_the_same_k_points": {"sizes_of_spin_moments_μB": {"Ti": 1.56}}, "list_of_orders": [{"order": "spins opposed in half of the Ti1–Ti2 pairs at 3.90 Å, half of the Ti1–Ti1 pairs at 6.86 Å, all at 6.89 Å, all of the Ti1–Ti2 pairs at 7.21 Å and none at 7.27 Å", "energy_meV_per_magnetic_atom": -11.6}, {"order": "spins opposed in half of the Ti1–Ti2 pairs at 3.90 Å, half of the Ti1–Ti1 pairs at 6.86 Å, all at 6.89 Å, all of the Ti1–Ti2 pairs at 7.21 Å and all at 7.27 Å", "energy_meV_per_magnetic_atom": -11.6}, {"order": "the ground state's order (spins opposed in half of the Ti1–Ti2 pairs at 3.90 Å, half of the Ti1–Ti1 pairs at 6.86 Å, all at 6.89 Å, none of the Ti1–Ti2 pairs at 7.21 Å and none at 7.27 Å)", "energy_meV_per_magnetic_atom": -11.6}, {"order": "spins opposed in all of the Ti1–Ti2 pairs at 3.90 Å, none of the Ti1–Ti1 pairs at 6.86 Å, all at 6.89 Å, none of the Ti1–Ti2 pairs at 7.21 Å and none at 7.27 Å", "energy_meV_per_magnetic_atom": -8.9}, {"order": "parallel spins", "energy_meV_per_magnetic_atom": 0}]}, "structure": {"cell": {"a": 4.029, "b": 6.856, "c": 13.144}, "sites": [["Ti", "2a", 0, -0.0336, -0.0017], ["Ti", "2a", 0, 0.5169, 0.5], ["I", "2a", 0, 0.3094, 0.8658], ["I", "2a", 0, 0.8605, 0.6306], ["Br", "2a", 0, 0.1903, 0.3857], ["Cl", "2a", 0, 0.6404, 0.0954]], "relaxed_in": "r²SCAN+U+rVV10 (U = 1.4 eV on Ti)", "starting_structure": "a calculated one from the Open Quantum Materials Database"}, "ground_state": {"method": "r²SCAN+U+rVV10", "program": "dft", "energy_above_hull_meV_per_atom": 16}, "notes_on_the_results": {"notes": ["By their coarse meshes of k-points, the list's energies can be several meV off.", "The crystal's relaxation moved far from the starting structure.", "Spins are opposed in half of the Ti1–Ti2 pairs at 3.88 Å and in all of the Ti1–Ti1 pairs at 4.03 Å. The spins form (110) layers 1.6 to 1.9 Å apart, two up and two down.", "This is the lowest state found from 24 collinear starts. The list's distances and energies, per Ti, are from rougher runs with fewer k-points, on the structure to which parallel spins first relaxed. The comparison of the orders puts this state 13.2 meV per Ti below parallel spins. The order that is lowest in the list ends 0.7 meV per Ti above this one. The list leaves out further states, from −11.6 up.", "Parallel spins gain 49 meV per Ti in a state that another run of the search reached, and that their final run lacks. The comparison of the orders is with that run, which has 93% of this state's k-points. So the difference isn't counted as a coupling of the spins, and parallel ones may lie lower still.", "In its magnetic order, a distortion shifts atoms by up to 0.01 Å, which is averaged out in the structure that is given.", "The electrons with a U may settle in several states, and this is the lowest that a search found in this cell."]}}